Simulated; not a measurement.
{"formula": "Na3NpO4(O2)", "space_group": "P2_1/c", "property": "relaxed structure and formation energy", "method": {"name": "r²SCAN", "program": "dft", "known_error": "On compounds of Pa to Cm in our tests, with or without rVV10, it missed over 50 measured formation enthalpies by 0.07 to 0.08 eV per atom and 147 volumes by 2.2% on average."}, "notes": ["A learned potential took the relaxation's first steps, and DFT finished it. No distortion of lower symmetry was looked for, except any that an order of spins or orbitals brings, so the crystal may be unstable against one.", "The values with spin–orbit coupling rest on a further run, with no atom moved. All the others leave it out. With Pa to Cm we haven't tested the coupling's effect on the formation energy against measurement, and it can differ much between functionals and between programs.", "The hull is built from a list of measured and predicted phases of these elements, in the same method. Most of those were relaxed by a learned potential and then loosely by DFT, which in a few left the potential's cell as it was.", "In our tests the cohesive energies of Th to Cm missed by up to 1 eV per atom.", "A label such as Na1 counts that element's sites, in the structure's order.", "The formation energy is relative to bcc Na, α-Np and O₂ molecules.", "Neptunium has no stable isotope, so this crystal is radioactive.", "Where empty 5f levels set the gap, that in r²SCAN can be far narrower than a hybrid functional's, and we haven't tested it against measurement.", "With spin–orbit coupling a gap in r²SCAN is usually too narrow, so it needn't be nearer the real one than the gap without."], "structure": {"cell": {"a": 5.318, "b": 6.102, "c": 9.937, "beta": 122.03}, "sites": [["Na", "2a", 0, 0, 0], ["Na", "4e", 0.2456, 0.0512, 0.7676], ["Np", "2d", 0.5, 0, 0.5], ["O", "4e", 0.1015, 0.5929, 0.0205], ["O", "4e", 0.2332, 0.0488, 0.2755], ["O", "4e", 0.4587, 0.2029, 0.0341]], "relaxed_in": "r²SCAN", "before_relaxation": {"source": "a calculated one from the Alexandria database", "space_group": "P2_1/c", "cell": {"a": 5.404, "b": 6.203, "c": 10.101, "beta": 122.16}, "sites": [["Na", "2a", 0, 0, 0], ["Na", "4e", 0.2454, 0.0501, 0.7693], ["Np", "2d", 0.5, 0, 0.5], ["O", "4e", 0.1074, 0.5879, 0.0217], ["O", "4e", 0.2335, 0.0486, 0.2764], ["O", "4e", 0.4565, 0.2035, 0.0337]]}}, "values": {"formation_energy_eV_per_atom": -2.081, "energy_above_hull_meV_per_atom": 81, "cohesive_energy_eV_per_atom": 4.54, "band_gap_eV": 0.85, "gap_is_direct": false, "least_direct_gap_eV": 0.88, "density_g_per_cm3": 4.88, "volume_Å3_per_atom": 13.67, "magnetic_order": "none", "formation_energy_with_spin_orbit_eV_per_atom": -2.115, "band_gap_with_spin_orbit_eV": 0.7, "least_direct_gap_with_spin_orbit_eV": 0.73, "dimensions_of_bonding": 3, "is_polar": false, "nearest_neighbours_Å": {"O–O": 1.47, "Np–O": 1.88, "Na–O": 2.32}, "neighbours": {"Na1": "6 O (2 at 2.35, 2 at 2.53 and 2 at 2.59 Å) [NaO₆ octahedron, uneven bonds, angles 72 to 108°]", "Na2": "7 O (6 at 2.32 to 2.46 and 1 at 3.08 Å) [1 more O at 3.42 Å]", "Np": "6 O (2 at 1.88, 2 at 1.93 and 2 at 2.30 Å) [NpO₆ octahedron, uneven bonds]", "O1": "1 O at 1.47 Å, 1 Np at 2.30 Å and 3 Na (1 at 2.32, 1 at 2.46 and 1 at 2.53 Å)", "O2": "1 Np at 1.93 Å and 4 Na (3 at 2.35 to 2.44 and 1 at 3.08 Å)", "O3": "1 Np at 1.88 Å and 3 Na (1 at 2.34, 1 at 2.44 and 1 at 2.59 Å)"}, "shortest_distances_of_other_pairs_Å": {"Na–Na": 3.21, "Na–Np": 3.37}, "lowest_mixture_of_other_formulas": [{"formula": "Na2NpO4", "space_group": "Pbam", "share_of_atoms": 0.467, "formation_energy_eV_per_atom": -2.678, "structure_is_by_analogy": true}, {"formula": "Na5NpO6", "space_group": "C2/m", "share_of_atoms": 0.4, "formation_energy_eV_per_atom": -2.271, "structure_is_from": "the Materials Project"}, {"formula": "O2", "space_group": "C2/m", "share_of_atoms": 0.133, "formation_energy_eV_per_atom": -0.028, "structure_is_from": "the Materials Project"}], "energy_above_that_mixture_meV_per_atom": 81}, "notes_on_the_results": {"notes": ["Through its 6 O, Na1 shares edges with 6 Na, and corners with 2 Na (Na–O–Na 113°) and 6 Np. Through its 7 O, Na2 shares edges with 5 Na and 3 Np, and corners with 7 Na and 1 Np. Through its 6 O, Np shares edges with 6 Na, and corners with 8 Na.", "Another structure of this formula, one from the Materials Project in space group Cc, lies 204 meV per atom above the crystal.", "No moments survive from a start with parallel spins.", "The band gap is indirect, from the zone-boundary point k = (0.5, 0, 0) to Γ. The least direct gap lies at the zone-boundary point k = (0.5, 0, 0). Here k is in the reciprocal axes of the conventional cell."]}, "run_times": {"relaxation_and_ground_state": ["The learned potential PET-OMat, first guess at the structure, which DFT may not use (20 atoms): 9 s on 4 vCPUs (Intel Xeon).", "r²SCAN single point, 2 runs (20 atoms): 32 s (54 k-points) and 1.7 min (36 k-points, spin-polarised) on 4 vCPUs (Intel Xeon).", "r²SCAN single point, 3 runs (20 atoms): from 8 s (140 k-points) to 76 s (36 k-points, spin-polarised) on 16 vCPUs, summing to 1.7 min.", "r²SCAN relaxation (20 atoms, 72 k-points, 6 steps): 38 s on 16 vCPUs (Intel Xeon).", "r²SCAN single point with band energies, 3 runs (20 atoms, 90 k-points): from 17 s (bands at 20 k-points) to 28 s (bands at 160 k-points) on 16 vCPUs (Intel Xeon), summing to 63 s.", "r²SCAN+SOC single point with band energies, 2 runs (20 atoms, 54 k-points): 91 s (bands at 14 k-points) and 10 min (with a search for the band edges over many further k-points) on 16 vCPUs (Intel Xeon).", "Together these used 4.2 vCPU-hours."]}}